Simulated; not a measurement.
{"material": "amorphous Ni₆₁Nb₂₁B₉Ta₉", "family": "amorphous metals", "design": {"base": "Ni", "second": "B", "second_percent": 9, "third": "Nb", "third_percent": 21, "fourth": "Ta", "fourth_percent": 9}, "nominal_atomic_percent": {"B": 9.0, "Nb": 21.0, "Ni": 61.0, "Ta": 9.0}, "method": "One cell of this glass, which learned potentials quenched from the melt and DFT then relaxed. One cell's values scatter about the glass's. So fast a quench leaves more disorder than a real glass has, and the composition may really crystallise or unmix. VASP then calculated the cells in r²SCAN at one k-point, without spin. A cell counts as relaxed if no force is over 0.15 eV/Å. For the moduli, our DFT code relaxed the atoms of this cell further, to a tolerance of 0.01 eV/Å, in r²SCAN at one k-point, at VASP's volume and with spin treated as in VASP. No atom moved by more than 0.02 Å. Our DFT code then relaxed the atoms again under each of six strains, at ±1%. A cell gives no moduli if an atom then moves by over 0.15 Å. One k-point is coarse for a metal, so a finer mesh could move the moduli either way. The moduli are Voigt's averages, an upper bound. Neighbours are counted within the mean of their solid-angle shells (but within 0.4 Å of the sum of their covalent radii for a pair of B or P with B, Si, P or Ge), and their means are over the atoms. The mean bond length averages each kind of bond's median. The formation energy is from the elements' crystals and molecules, whose runs had their own cutoff and k-meshes, with no correction.", "check_against_measurements": {"summary": "Against measurements on amorphous metals, this method's mean error, and its root-mean-square error in a change, were: density 3% high and 9% (31 cases); Young's modulus 9% low and 17% (58 cases, and 2 with no value). Over amorphous materials of all sorts, they were 1% high and 2% for 50 bond lengths, and 1% high and 13% for 53 coordination numbers. No formation energy or thermal conductivity was compared. Magnetisations were compared almost only for alloys rich in Fe, Co and Ni. The spins start parallel, so a dilute alloy can keep a moment here and really be no ferromagnet, as Co₄₅Y₅₅ did, with 0.12 T. Moduli for which DFT relaxed the atoms under strain, as here, weren't compared with measurements. In those that were, a learned potential proposed how the atoms shift, which relaxes them less fully, and so gives stiffer values. So this record's method is probably further below measured moduli, on average, than that comparison shows.", "properties": {"density": {"bar": "missed, with an error in a change of 9%, against a bar of 5.5% and 80% for predicting no change", "least_change_taken_as_resolved": "10%"}, "Young's modulus": {"bar": "unchecked", "least_change_taken_as_resolved": "22%"}}}, "atoms_in_the_cell": {"B": 9, "Nb": 20, "Ni": 60, "Ta": 9}, "density_g_per_cm3": 9.815, "youngs_modulus_gpa": 134.694, "mean_coordination": 11.898, "mean_bond_length_angstrom": 2.575, "formation_energy_ev_per_atom": -0.178, "bulk_modulus_gpa": 219.223, "shear_modulus_gpa": 48.188, "failures": [], "structure_from_the_learned_potential": {"cubic_cell_side_angstrom": 10.653, "positions_angstrom": {"B": [[2.005, 10.163, 3.589], [1.494, 9.808, 7.016], [4.763, 1.035, 0.019], [8.944, 7.163, 8.979], [7.367, 0.443, 3.897], [2.811, 6.993, 8.572], [1.139, 4.061, 7.353], [0.138, 4.746, 4.326], [5.637, 6.15, 9.435]], "Nb": [[5.268, 2.655, 1.746], [0.511, 0.585, 5.245], [1.502, 9.452, 1.285], [3.234, 1.548, 4.081], [8.182, 3.342, 8.918], [7.116, 6.893, 7.303], [5.812, 4.514, 7.701], [0.414, 7.754, 8.041], [7.353, 6.745, 4.311], [6.737, 2.998, 4.297], [9.921, 3.494, 5.999], [8.421, 9.309, 5.581], [9.367, 1.715, 3.148], [5.721, 0.414, 5.784], [9.519, 0.57, 9.55], [3.864, 5.339, 1.319], [3.624, 9.412, 8.001], [5.264, 1.996, 8.461], [1.363, 1.898, 0.118], [10.204, 5.906, 10.478]], "Ni": [[8.426, 6.226, 2.012], [9.312, 7.039, 6.238], [8.81, 4.481, 3.716], [3.451, 0.801, 1.545], [4.639, 6.994, 7.687], [3.782, 5.221, 9.281], [3.203, 0.926, 9.328], [0.471, 8.603, 5.626], [9.63, 5.405, 7.941], [3.519, 7.845, 1.628], [3.728, 2.963, 10.505], [5.465, 0.779, 3.221], [4.174, 3.957, 3.781], [5.6, 10.351, 9.434], [5.581, 5.276, 5.294], [9.881, 10.647, 1.258], [2.549, 3.153, 2.082], [3.384, 1.127, 6.756], [0.833, 2.899, 3.916], [3.94, 9.543, 3.305], [6.915, 1.707, 10.397], [2.832, 9.802, 5.478], [7.112, 2.566, 6.707], [7.398, 0.492, 7.949], [2.088, 3.093, 5.852], [6.139, 5.056, 2.775], [1.986, 5.096, 3.796], [4.677, 2.962, 5.981], [10.588, 9.565, 3.434], [10.311, 7.848, 1.588], [1.533, 6.346, 1.713], [1.766, 4.438, 0.032], [10.11, 8.791, 10.089], [0.049, 3.411, 9.015], [8.358, 8.931, 8.337], [6.098, 9.179, 7.354], [8.211, 7.667, 0.255], [5.757, 7.543, 2.558], [0.784, 5.752, 6.045], [7.496, 0.947, 1.879], [3.483, 9.608, 10.551], [1.462, 5.503, 8.573], [1.139, 1.007, 2.517], [6.392, 8.06, 9.513], [7.672, 5.67, 9.539], [4.078, 6.339, 3.713], [8.454, 1.139, 5.399], [9.491, 2.374, 0.563], [7.74, 9.944, 10.633], [4.198, 7.418, 10.077], [6.341, 9.352, 3.918], [3.006, 3.3, 8.098], [1.329, 9.995, 9.218], [7.899, 4.846, 6.063], [1.756, 7.535, 10.23], [5.879, 4.12, 10.256], [2.499, 7.628, 6.561], [10.199, 10.103, 7.369], [9.368, 1.704, 7.425], [6.225, 6.305, 0.685]], "Ta": [[3.264, 5.283, 6.231], [7.831, 3.962, 1.286], [4.876, 8.061, 5.353], [10.082, 6.907, 3.887], [2.085, 7.768, 3.853], [1.197, 1.498, 7.812], [5.53, 9.658, 1.249], [0.116, 4.249, 1.995], [8.285, 9.033, 2.464]]}}, "structure_relaxed_by_dft": {"cubic_cell_side_angstrom": 10.633, "positions_angstrom": {"B": [[1.983, 10.198, 3.518], [1.495, 9.803, 6.972], [4.776, 1.026, 0.046], [8.978, 7.036, 8.827], [7.292, 0.514, 3.939], [2.836, 6.997, 8.55], [1.089, 4.059, 7.342], [0.005, 4.722, 4.308], [5.645, 6.126, 9.475]], "Nb": [[5.24, 2.666, 1.795], [0.46, 0.547, 5.169], [1.432, 9.54, 1.2], [3.159, 1.547, 4.083], [8.2, 3.299, 8.943], [7.069, 6.925, 7.232], [5.798, 4.521, 7.678], [0.47, 7.776, 8.098], [7.354, 6.785, 4.262], [6.707, 3.034, 4.329], [9.878, 3.463, 5.999], [8.439, 9.31, 5.426], [9.267, 1.758, 3.148], [5.699, 0.439, 5.795], [9.576, 0.543, 9.556], [4.042, 5.385, 1.133], [3.636, 9.398, 7.958], [5.262, 1.989, 8.457], [1.395, 1.986, 0.128], [10.222, 5.844, 10.407]], "Ni": [[8.576, 6.176, 1.937], [9.297, 7.182, 6.411], [8.666, 4.517, 3.727], [3.42, 0.837, 1.526], [4.63, 6.979, 7.602], [3.788, 5.239, 9.2], [3.181, 0.94, 9.351], [0.475, 8.604, 5.623], [9.656, 5.29, 7.898], [3.445, 7.87, 1.607], [3.77, 2.952, 10.476], [5.384, 0.803, 3.258], [4.164, 3.943, 3.811], [5.559, 10.327, 9.4], [5.508, 5.383, 5.321], [9.789, 0.088, 1.312], [2.528, 3.301, 2.089], [3.39, 1.121, 6.729], [0.751, 2.885, 3.945], [3.914, 9.538, 3.286], [6.886, 1.724, 10.449], [2.825, 9.797, 5.44], [7.095, 2.567, 6.759], [7.392, 0.479, 8.004], [2.059, 3.037, 5.856], [6.111, 5.067, 2.834], [1.935, 4.964, 4.024], [4.651, 2.98, 6.004], [10.574, 9.498, 3.381], [10.583, 7.58, 1.641], [1.805, 6.046, 1.892], [1.788, 4.451, 10.622], [10.178, 8.78, 10.211], [0.078, 3.354, 9.018], [8.421, 8.873, 8.352], [6.103, 9.181, 7.304], [8.309, 7.617, 0.138], [5.598, 7.512, 2.621], [0.697, 5.778, 6.043], [7.411, 0.775, 1.921], [3.436, 9.606, 10.52], [1.481, 5.495, 8.537], [1.086, 1.073, 2.465], [6.426, 8.049, 9.477], [7.665, 5.637, 9.447], [3.897, 6.256, 3.646], [8.391, 1.156, 5.439], [9.472, 2.407, 0.584], [7.72, 9.917, 10.572], [4.252, 7.463, 10.04], [6.415, 9.384, 3.756], [2.979, 3.289, 8.099], [1.328, 9.99, 9.159], [7.855, 4.88, 6.064], [1.812, 7.418, 10.31], [5.885, 4.118, 10.201], [2.503, 7.622, 6.524], [10.173, 10.083, 7.314], [9.359, 1.657, 7.426], [6.382, 6.344, 0.732]], "Ta": [[3.182, 5.262, 6.278], [7.743, 3.973, 1.294], [4.86, 8.068, 5.236], [10.019, 6.882, 3.981], [2.013, 7.814, 3.793], [1.213, 1.497, 7.772], [5.499, 9.592, 1.228], [0.039, 4.254, 2.013], [8.372, 8.868, 2.316]]}}, "run_times": ["tight r²SCAN relaxation in our DFT code, 6 runs (98 to 102 atoms): 30 to 159 s each on 16 vCPUs (AMD EPYC).", "r²SCAN relaxations in our DFT code at a strain of each sign, 24 runs (98 to 102 atoms): 52 to 411 s each on 16 vCPUs (AMD EPYC, Intel Xeon)."]}